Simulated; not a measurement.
{"fragment": "SiHBr3", "formula": "SiHBr3", "face": "TaSi₂(10-12)", "about": "Part of a network of reactions for the thermal atomic layer deposition of TaSi2 on itself. The slab was cut from the crystal at rev-vdW-DF2's lattice (a = 4.800, c = 6.586 Å), and is 7.6 Å thick, with its lowest 52% of atoms held and Si outermost. In rev-vdW-DF2 it had the lowest surface energy of 24 endings of 6 low-index faces that aren't polar, each in its smallest cell, at chemical potentials midway between those of the film's equilibria with its two neighbouring solids. In rev-vdW-DF2's tests of this slab with Cl, CO and an adatom, a finer k-mesh than the energies' moved an energy of adsorption by up to 0.009 eV (0.6%), a wider cell (where the site was the same) by 0.01 eV (0.7%), and more held layers by 0.06 eV (3.8%), where the percentages are of those energies' mean size.", "method": "Plane-wave PAW DFT. rev-vdW-DF2 made the structures and vibrations, from starts that learned potentials proposed, and r²SCAN+rVV10, optB88-vdW and RPBE are single points on those structures. optB88-vdW is close kin to rev-vdW-DF2, so their agreement shows little, and RPBE has no dispersion, so it binds large fragments too weakly. A star marks what is adsorbed. Each fragment is alone in its cell on a clean face, where a film that grows is crowded and rough. Energies are electronic, with no zero-point energy unless they say so. The slab is Ta27Si60, with its lowest 45 atoms held, in a cell of 1.53 nm² by 25 Å, with a dipole correction. Its k-mesh is 2×2 shifted for structures and 3×3 shifted for energies, which are extrapolated from a Gaussian smearing of 0.2 eV. Each energy had a search for lower electronic states. rev-vdW-DF2's also tested for a magnet, and the other methods have spin only where it found one. Free molecules and solids were relaxed in rev-vdW-DF2 too, in cells and meshes of their own, and each method has one cutoff for them and the slab. Atoms count as bonded within 1.22 times the sum of their covalent radii plus 0.1 Å, and hollows of different stacking aren't told apart. Wavenumbers are with the slab held still, so by the reduced mass the stretch of a bond to one of its atoms is too low, by up to about half where that atom is much the lighter.", "search": "The learned potential PET-MAD relaxed 56 starts, which were made by bringing the free molecule down onto the face, so a form that lies behind a barrier isn't among them. It then tried 32 changes to the lowest. Another learned potential relaxed 96 more starts. DFT relaxed 5 of the proposed structures.", "known_errors": ["Against 9 binding energies of H, O and small molecules on Ru, Rh and Ir, derived from measurements, the mean absolute error was 0.33 eV (29% of the mean size) in rev-vdW-DF2, 0.49 (43%) in r²SCAN+rVV10, 0.33 (29%) in optB88-vdW and 0.29 (25%) in RPBE. In rev-vdW-DF2, all of them were too strong. RPBE's error is mostly that of NH₃ and two alkanes, which it binds too weakly or not at all. In rev-vdW-DF2, 7 differences between them of over 0.2 eV (0.61 on average) were 25% off, and 100% had the right sign. So rev-vdW-DF2 missed our pass mark (0.2 eV and 25%, with differences under 50% off and 85% right in sign). Trends between faces are barely tested. No measured case had a halogen, a precursor or a large ligand, or was on Mo or a compound.", "A random 75 early fragments were searched again, about three times as hard and from another seed. In rev-vdW-DF2 that found a state over 0.1 eV lower (3% of a mean formation energy) in 6 of them, by at most 0.8 eV. The larger ones among them had had about 50 to 65 starts on PET-MAD, where later ones have 112."], "first_starts_that_became_something_else_on_PET-MAD": {"SiBr3* + H*": 3, "SiBr2* + Br* + H*": 1}, "adsorption_energy_eV": {"reaction": "SiHBr3(g) → SiHBr3*", "rev-vdW-DF2": -0.5, "r²SCAN+rVV10": -0.51, "optB88-vdW": -0.62, "RPBE": 0.27, "range": "0.89 eV, 187% of their mean size (0.12 eV without RPBE)", "signs": "differ, but only by RPBE's"}, "formation_energy_eV": {"reaction": "3 HBr(g) + SiH4(g) → SiHBr3* + 3 H2(g)", "rev-vdW-DF2": -2.79, "r²SCAN+rVV10": -2.91, "optB88-vdW": -2.98, "RPBE": -1.79, "range": "1.19 eV, 45% of their mean size (0.19 eV without RPBE)", "signs": "agree"}, "desorption": {"about": "Whole, by detailed balance with an ideal gas, assuming that every collision sticks with no barrier, on 15 sites a nm². It may react sooner. The adsorbate's atoms vibrate harmonically on a rigid slab, with imaginary modes and those under 50 cm⁻¹ raised to that, which understates the entropy of what is loosely bound.", "°C": [200, 300, 400], "rev-vdW-DF2_zero_point_change_on_adsorbing_eV": 0.02, "free_energy_of_adsorption_at_10_Pa_eV": {"rev-vdW-DF2": [0.79, 1.05, 1.3], "r²SCAN+rVV10": [0.78, 1.04, 1.29], "optB88-vdW": [0.67, 0.93, 1.18]}, "log10_rate_constant_per_s": {"rev-vdW-DF2": [12.1, 12.9, 13.3], "r²SCAN+rVV10": [12.0, 12.8, 13.3], "optB88-vdW": [10.9, 11.8, 12.4], "range": [1.2, 1.1, 0.9]}, "unbound_at_this_structure_or_too_weakly_bound_for_a_rate_in": ["RPBE"]}, "in_rev-vdW-DF2": {"bonded": "no bond to the slab", "bonds_to_the_slab_Å": "none, and the nearest contact is 3.65 Å", "own_bonds_Å": {"Br1–Si2": 2.22, "Si2–H3": 1.48, "Si2–Br4": 2.21, "Si2–Br5": 2.22}, "bader_charge_e": -0.03, "bader_charges_e": {"Br1": -0.66, "Si2": 2.54, "H3": -0.61, "Br4": -0.65, "Br5": -0.65}, "work_function_eV": {"clean": 4.94, "with_it": 4.69}, "largest_move_of_a_slab_atom_Å": 0.02, "wavenumbers_cm-1": "8 12 15 28 30 31 100 101 157 341 442 446 727 729 2211", "poses_and_their_eV_above_it_on_the_structures_mesh": [["no bond to the slab", 0.0], ["H to 1 Ta", 0.04], ["no bond to the slab", 0.06]], "structure_Å": "Br1 0.00 0.00 2.79; Si2 -0.04 2.03 3.69; H3 0.02 1.92 5.16; Br4 -1.91 3.06 3.10; Br5 1.72 3.19 2.98"}, "run_times": ["a search for a fragment's poses with the learned potential PET-MAD (92 atoms): 307 s on 16 vCPUs (AMD EPYC).", "relaxations with a learned potential, and not DFT (92 atoms): 11 s on one shared H100.", "rev-vdW-DF2 relaxation of a slab, 6 runs (87 to 92 atoms): 36 to 358 s each on 16 vCPUs (AMD EPYC).", "rev-vdW-DF2 single point on a slab, with a search for lower electronic states, 3 runs (87 to 92 atoms): 24 to 520 s each on 16 vCPUs (AMD EPYC).", "r²SCAN+rVV10 single point on a slab, with a search for lower electronic states, 2 runs (87 to 92 atoms): 135 to 213 s each on 16 vCPUs (AMD EPYC).", "optB88-vdW single point on a slab, with a search for lower electronic states, 2 runs (87 to 92 atoms): 43 to 97 s each on 16 vCPUs (AMD EPYC).", "RPBE single point on a slab, with a search for lower electronic states, 2 runs (87 to 92 atoms): 48 to 82 s each on 16 vCPUs (AMD EPYC).", "rev-vdW-DF2 force constants of an adsorbate by finite differences in the DFT code (92 atoms): 916 s on 16 vCPUs (AMD EPYC)."]}